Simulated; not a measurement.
{"formula": "C5H4N2O5Sr", "space_group": "P2_1/c", "property": "relaxed structure and formation energy", "method": {"name": "r²SCAN+rVV10", "program": "dft", "known_error": "On molecular and organic crystals with hydrogen in our tests, none with a Hubbard U, it put 14 formation energies 0.1 eV per atom below their measured enthalpies, and made volumes 5% too small, on average. Its competing phases and elements may have used any of our builds. Put on one zero, their energies agreed within 0.13 meV per atom in nine of ten, but about one magnetic run in fifty ended in another state."}, "notes": ["The hull is built from a list of measured and predicted phases of these elements, in the same method. Most of those were relaxed by a learned potential and then loosely by DFT, which in a few left the potential's cell as it was.", "The formation energy leaves out zero-point energy, which matters with so much hydrogen, and in our tests those of compounds rich in N–H bonds lay 0.06 to 0.19 eV per atom below their measured enthalpies.", "An organic compound can lie far above the hull and still keep, since its bonds change only over high barriers.", "The groups are judged by their atoms' distances, and leave out bonds to metals.", "A label such as C1 counts that element's sites, in the structure's order.", "The formation energy is relative to fcc Sr (ferromagnetic in r²SCAN+rVV10, unlike the real metal; the moments lower that metal by about 8 meV per Sr atom), graphite, O₂ molecules, N₂ molecules and H₂ molecules.", "The gap in r²SCAN+rVV10 is typically 20 to 30% too narrow, by our tests."], "structure": {"cell": {"a": 9.19, "b": 11.991, "c": 6.075, "beta": 98.57}, "sites": [["Sr", "4e", 0.0082, 0.1212, 0.2341], ["C", "4e", 0.1854, 0.1299, 0.7652], ["C", "4e", 0.2843, 0.5116, 0.6947], ["C", "4e", 0.3474, 0.1272, 0.778], ["C", "4e", 0.4202, 0.5779, 0.7011], ["C", "4e", 0.436, 0.0388, 0.7393], ["O", "4e", 0.1145, 0.0571, 0.6433], ["O", "4e", 0.1295, 0.2008, 0.8811], ["O", "4e", 0.1486, 0.708, 0.9702], ["O", "4e", 0.1609, 0.5563, 0.6168], ["O", "4e", 0.2946, 0.086, 0.2663], ["N", "4e", 0.42, 0.6852, 0.6348], ["N", "4e", 0.4387, 0.2123, 0.8541], ["H", "4e", 0.1515, 0.6567, 0.8458], ["H", "4e", 0.2487, 0.7374, 0.0161], ["H", "4e", 0.401, 0.5436, 0.1838], ["H", "4e", 0.4065, 0.2063, 0.3678]], "relaxed_in": "r²SCAN+rVV10", "before_relaxation": {"source": "a measured one from the Crystallography Open Database", "space_group": "P2_1/c", "cell": {"a": 9.213, "b": 12.088, "c": 6.196, "beta": 98.96}, "sites": [["Sr", "4e", 0.0094, 0.1207, 0.2316], ["C", "4e", 0.1845, 0.129, 0.7632], ["C", "4e", 0.2841, 0.5118, 0.6932], ["C", "4e", 0.3474, 0.1252, 0.777], ["C", "4e", 0.4209, 0.5776, 0.6974], ["C", "4e", 0.4365, 0.0388, 0.7409], ["O", "4e", 0.1142, 0.0566, 0.6447], ["O", "4e", 0.1302, 0.2005, 0.8751], ["O", "4e", 0.1475, 0.7078, 0.9776], ["O", "4e", 0.1612, 0.5559, 0.6134], ["O", "4e", 0.2938, 0.0843, 0.265], ["N", "4e", 0.4191, 0.684, 0.6351], ["N", "4e", 0.4371, 0.2102, 0.8513], ["H", "4e", 0.1497, 0.652, 0.8791], ["H", "4e", 0.2343, 0.7265, 0.014], ["H", "4e", 0.4022, 0.5221, 0.2023], ["H", "4e", 0.4079, 0.2261, 0.3867]]}}, "values": {"formation_energy_eV_per_atom": -0.993, "energy_above_hull_meV_per_atom": 150, "cohesive_energy_eV_per_atom": 5.33, "band_gap_eV": 3.85, "gap_is_direct": false, "least_direct_gap_eV": 3.88, "density_g_per_cm3": 2.61, "volume_Å3_per_atom": 9.74, "magnetic_order": "none", "covalent_groups_of_non_metals_per_formula_unit": {"C5H2N2O4": 1, "H2O": 1}, "dimensions_of_bonding": 3, "is_polar": false, "nearest_neighbours_Å": {"O–H": 0.98, "N–H": 1.03, "C–H": 1.08, "C–O": 1.25, "N–N": 1.33, "C–N": 1.35, "Sr–O": 2.51}, "neighbours": {"Sr": "9 O at 2.51 to 2.73 Å", "C1 and C2": "2 O at 1.25 to 1.28 Å (123 to 125° apart) and 1 C at 1.48 Å", "C3 and C4": "1 N at 1.35 to 1.36 Å and 2 C at 1.38 to 1.48 Å", "C5": "1 H at 1.08 Å and 2 C at 1.38 and 1.40 Å (C–C–C 105°)", "O1, O2 and O4": "1 C at 1.26 to 1.28 Å and 2 Sr at 2.51 to 2.73 Å", "O3": "2 H at 0.98 and 0.99 Å (108° apart) and 2 Sr at 2.68 and 2.70 Å (Sr–O–Sr 107°)", "O5": "1 C at 1.25 Å and 1 Sr at 2.64 Å", "N1": "1 N at 1.33 Å and 1 C at 1.35 Å (N–N–C 105°)", "N2": "1 H at 1.03 Å, 1 N at 1.33 Å and 1 C at 1.36 Å (N–N–C 112°)", "H1": "1 O at 0.98 Å, facing 1 O at 1.85 Å (O–H···O 178°)", "H2": "1 O at 0.99 Å, facing 1 N at 1.88 Å (O–H···N 168°)", "H3": "1 C at 1.08 Å", "H4": "1 N at 1.03 Å, facing 1 O at 1.82 Å (N–H···O 151°)"}, "shortest_distances_of_other_pairs_Å": {"Sr–C": 3.04}, "lowest_mixture_of_other_formulas": [{"formula": "SrCO3", "space_group": "Pnma", "share_of_atoms": 0.294, "formation_energy_eV_per_atom": -2.512, "structure_is_from": "the Materials Project"}, {"formula": "NH4HCO3", "space_group": "Pccn", "share_of_atoms": 0.294, "formation_energy_eV_per_atom": -0.965, "structure_is_from": "the Materials Project"}, {"formula": "C", "share_of_atoms": 0.191}, {"formula": "NH4CH2O2N", "space_group": "Ibam", "share_of_atoms": 0.162, "formation_energy_eV_per_atom": -0.731, "structure_is_from": "the Materials Project"}, {"formula": "N2", "space_group": "P4_2/mnm", "share_of_atoms": 0.059, "formation_energy_eV_per_atom": -0.047, "structure_is_from": "the Materials Project"}], "energy_above_that_mixture_meV_per_atom": 150}, "measured": ["Measured at an unlisted temperature: a = 9.213 Å, b = 12.088 Å, c = 6.196 Å and β = 98.96° (Inorganic Chemistry, 2001; COD 4319386). The relaxed volume is 2.9% smaller. In the measured cell, the relaxed fractional coordinates put every atom but H within 0.05 Å of its measured place, and every H within 0.29 Å. A measured place of H is often rough, above all where it was found with X-rays, which hardly see H and put it too near the atom that it is bonded to."], "notes_on_the_results": {"notes": ["DFT reaches this structure both by itself and after a learned potential has taken the relaxation's first steps. No distortion of lower symmetry was looked for, except any that an order of spins or orbitals brings, so the crystal may be unstable against one.", "Through its 9 O, Sr shares edges with 4 Sr. That count leaves out C and N.", "No other structure of this formula was found to lie lower.", "No moments survive from a start with parallel spins.", "The band gap is indirect, from Γ to a point near k = (0.19, 0, 0.25). The least direct gap lies at Γ. Here k is in the reciprocal axes of the conventional cell."]}, "run_times": {"relaxation_and_ground_state": ["The learned potential PET-MAD, first guess at the structure, which DFT may not use (68 atoms): 29 s on 4 vCPUs (AMD EPYC).", "r²SCAN+rVV10 single point, 3 runs (68 atoms): from 13 s (12 k-points, spin-polarised) to 23 s (60 k-points) on 16 vCPUs (AMD EPYC), summing to 53 s.", "r²SCAN+rVV10 relaxation, 2 runs (68 atoms, 12 k-points): 23 s (9 steps) and 24 s (8 steps) on 16 vCPUs (AMD EPYC).", "r²SCAN+rVV10 single point with band energies, 2 runs (68 atoms, 20 k-points): 20 s (bands at 21 k-points) and 33 s (bands at 64 k-points) on 16 vCPUs (AMD EPYC).", "Together these used 43 vCPU-minutes."]}}